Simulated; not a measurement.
{"material": "amorphous SiO₂/largely crystalline HfO₂ with an oxide layer of 50% Ba and 50% Ta", "family": "dipole layers between amorphous silica and largely crystalline hafnia", "design": {"dopant": "Ta", "codopant": "Ba", "share": 50}, "added_cations_1e14_per_cm2": {"Ba": 3.63, "Ta": 3.63}, "method": "Learned potentials made this structure. NEP89 quenched the two films, and PET-MAD relaxed them, and then, with every mass set to 25 u, melted the middle of the stack at 5000 K, held it at 3200 K for 4.5 ps, cooled it to 1400 K in 9 ps and then to 100 K, and relaxed it. r²SCAN at 500 eV (PAW, Γ point, dipole correction) then relaxed it for up to 12 steps, towards 0.12 eV/Å. Atoms tagged 0 stayed where the potentials put them, and those tagged 2 moved as one body. The undoped stacks' and crystalline oxides' values were calculated beforehand in the DFT code, with the same PAW files. A threshold shift is the vacuum step of a blank, which is the same stack with a layer of HfO₂, less this stack's.", "check_against_measurements": "This method missed its check: for six elements, differences between mean shifts were 0.32 V off, where 0.25 was allowed and predicting no change gives 0.44. That supports a large change's direction, and not its size. The other quantities are unchecked. No measured shift was compared for Ba.", "limits": "There is no silicon channel, gate metal or fixed charge, and the layer was put at the interface by hand. The potentials have no explicit long-range electrostatics. PET-MAD's energies favour large dipoles more than r²SCAN's do, so it probably exaggerates differences between layers. The slab's free faces can set its gap. The melt's height is fixed by an assumed volume for each oxide, which the added thickness mostly repeats.", "note": "This is one small glass. Its step scatters from glass to glass by 0.6 to 1.2 V, depending on the layer, so only the mean of many is a prediction. A state's shares are as the DFT code divides it among the atoms, and another division would give other shares.", "zero_of_the_shifts": "The blank only adds HfO₂ to HfO₂, which should shift nothing, yet its vacuum step lies 0.26 ± 0.05 V from that of the stack with no layer, for an unknown cause. So the zero of these shifts is unsure by about that much, and those from the blank were mostly more negative than the measured ones.", "threshold_shift_of_all_cells_V": {"mean": -0.731, "standard_error": 0.082, "cells": 128, "mean_from_the_stack_with_no_layer": -0.466}, "r2SCAN": {"vacuum_step_hafnia_less_silica_eV": -0.844, "slab_gap_eV": 3.572, "highest_filled_state_shares": {"O": 0.96, "Si": 0.0, "Hf": 0.04, "Ta": 0.0, "Ba": 0.0}, "lowest_empty_state_shares": {"O": 0.44, "Si": 0.0, "Hf": 0.55, "Ta": 0.0, "Ba": 0.0}, "threshold_shift_V": -0.748, "largest_force_left_eV_per_angstrom": 1.162, "dopants": {"Ba": {"effective_coordination_number": 5.68, "oxygen_bond_angstrom": 2.756, "share_of_its_oxygens_on_Si": 0.35, "share_of_its_oxygens_on_Hf": 0.5}, "Ta": {"effective_coordination_number": 4.66, "oxygen_bond_angstrom": 1.916, "share_of_its_oxygens_on_Si": 0.15, "share_of_its_oxygens_on_Hf": 0.65}}, "Si_O_Si_bridges": 46, "oxygens_on_one_Si": 5, "O_O_bonds": 0}, "structure_from_the_learned_potentials": {"cell_angstrom": [10.5, 10.5, 30.0], "elements": "O O O Si O O Si O O Si Si Si O O Si Si O Si O Si O Si Si Si O O Si O Si O O O Si Si O O Si O O Si O O Si O O O O O O O O O O Si O Si Si O O Si O O O O O O O O Si O O O O O O O Hf Hf Hf Hf Hf Hf O Hf O Hf O O O O Hf O Hf O O O Hf O O Hf O O O O O O Hf Hf O O O O Hf Hf O O O O O O O O O O Hf O O O O O Hf Hf Hf Hf O Hf O Hf O O O O O Hf O O Ta O O Ba Ba O O Ta O O O O O O Ba O Ta O Ba Ta", "tags": "1001000010000011101111011111001000101000010000101111001100011000011101012112222121111112122211222211221111112121212121112122212122112222121212211111111111111111111111", "positions_angstrom": [[1.839, 9.99, 13.362], [1.394, 6.51, 7.592], [8.62, 4.161, 5.334], [10.074, 7.713, 11.279], [8.257, 10.079, 8.874], [5.277, 7.773, 5.806], [3.845, 8.242, 6.374], [9.301, 0.424, 6.773], [4.827, 8.247, 10.478], [4.896, 7.31, 9.085], [1.675, 0.043, 8.96], [8.517, 4.153, 8.462], [9.757, 8.275, 7.506], [2.667, 0.768, 7.923], [7.644, 0.844, 9.768], [4.862, 5.259, 11.264], [5.682, 1.554, 12.604], [6.628, 7.547, 6.66], [0.812, 7.396, 12.305], [2.1, 0.526, 12.097], [4.174, 1.943, 10.112], [6.641, 0.228, 12.34], [4.367, 3.67, 6.377], [4.57, 8.984, 11.95], [8.877, 1.27, 10.73], [8.495, 4.336, 12.556], [8.019, 5.37, 11.429], [9.736, 9.31, 11.459], [2.022, 5.938, 6.209], [6.277, 7.185, 8.227], [6.651, 0.01, 10.744], [3.202, 4.806, 6.243], [3.911, 0.792, 6.912], [8.727, 9.536, 7.424], [4.581, 5.818, 9.747], [3.847, 7.892, 7.978], [9.499, 0.364, 11.92], [3.892, 2.138, 5.954], [4.679, 3.568, 7.966], [0.535, 7.675, 8.312], [0.061, 2.708, 6.503], [3.756, 8.09, 13.059], [7.195, 4.681, 6.005], [7.486, 8.92, 6.592], [1.434, 8.998, 8.556], [0.747, 5.16, 5.492], [8.156, 0.4, 12.986], [3.81, 9.864, 6.131], [0.036, 7.243, 9.791], [6.705, 2.185, 9.43], [5.938, 9.348, 12.817], [2.841, 2.012, 12.392], [7.202, 4.192, 7.543], [10.064, 4.243, 6.154], [8.771, 6.811, 11.607], [3.756, 6.556, 13.677], [5.148, 2.332, 8.895], [7.341, 6.294, 5.943], [0.371, 0.977, 8.759], [4.357, 2.103, 11.725], [1.806, 0.106, 10.549], [2.702, 7.331, 5.62], [9.688, 4.899, 7.605], [8.979, 2.593, 8.579], [5.714, 4.137, 5.527], [2.357, 6.696, 14.61], [4.854, 3.685, 11.665], [8.283, 4.825, 9.902], [9.943, 1.676, 7.627], [3.667, 5.756, 12.251], [5.21, 1.019, 7.908], [3.785, 10.387, 11.844], [10.04, 0.827, 24.666], [1.084, 3.386, 19.173], [8.318, 0.797, 19.221], [1.29, 3.221, 22.65], [3.043, 4.638, 23.131], [1.29, 1.975, 24.238], [8.296, 7.22, 24.241], [1.12, 5.426, 19.674], [6.542, 4.639, 23.13], [7.987, 2.411, 20.715], [2.406, 1.221, 16.871], [8.386, 9.328, 19.931], [1.178, 0.734, 19.267], [1.213, 10.182, 17.482], [10.375, 6.997, 20.349], [8.302, 8.469, 22.658], [10.004, 1.974, 20.773], [1.292, 5.748, 22.85], [10.043, 9.884, 23.144], [1.294, 8.47, 22.657], [1.563, 2.314, 20.737], [10.043, 4.658, 21.062], [10.046, 8.516, 24.62], [3.042, 8.518, 24.614], [8.292, 1.973, 24.236], [3.04, 3.27, 24.606], [4.88, 5.992, 14.607], [8.584, 5.638, 20.062], [10.041, 3.269, 24.611], [4.791, 0.5, 22.847], [10.006, 9.69, 21.089], [8.476, 3.461, 19.111], [7.31, 3.097, 16.536], [3.519, 1.79, 20.492], [4.17, 7.512, 20.884], [2.845, 7.366, 16.987], [4.794, 5.752, 22.843], [4.978, 1.998, 15.77], [6.539, 3.269, 24.602], [3.151, 9.563, 21.031], [3.04, 9.886, 23.14], [4.864, 0.203, 20.254], [3.047, 6.075, 24.659], [6.789, 4.375, 20.959], [8.294, 0.496, 22.851], [2.337, 8.682, 18.441], [4.979, 0.545, 18.238], [7.34, 8.723, 18.017], [3.041, 0.83, 24.662], [4.829, 7.339, 17.194], [1.289, 0.498, 22.853], [4.789, 3.226, 22.647], [6.541, 9.887, 23.139], [2.882, 4.322, 20.954], [6.543, 6.076, 24.658], [1.945, 5.948, 17.883], [8.297, 3.22, 22.649], [8.294, 5.749, 22.847], [10.049, 1.929, 18.576], [4.779, 3.655, 20.337], [4.79, 1.976, 24.232], [4.795, 7.222, 24.237], [10.042, 6.074, 24.663], [10.043, 4.636, 23.135], [7.562, 7.387, 20.152], [1.293, 7.221, 24.242], [6.01, 1.967, 20.435], [6.544, 8.518, 24.611], [5.056, 8.644, 19.562], [4.793, 8.474, 22.655], [6.539, 0.829, 24.66], [1.058, 8.632, 20.266], [7.301, 5.774, 18.053], [4.388, 3.459, 18.382], [8.582, 4.3, 17.116], [5.059, 6.061, 19.817], [10.041, 8.478, 14.417], [10.438, 3.694, 13.922], [6.301, 4.019, 14.288], [6.4, 5.692, 11.636], [10.228, 8.999, 18.677], [4.084, 1.911, 17.316], [1.651, 8.736, 15.973], [10.006, 0.562, 17.022], [6.659, 9.999, 21.02], [8.836, 5.249, 15.543], [0.348, 1.126, 12.423], [2.359, 6.952, 20.503], [9.355, 7.572, 16.678], [10.064, 3.173, 16.913], [1.252, 8.33, 13.951], [9.796, 5.53, 18.433], [7.286, 0.536, 16.575], [6.155, 7.246, 18.54]]}, "structure_after_r2SCAN": {"cell_angstrom": [10.5, 10.5, 30.0], "elements": "O O O Si O O Si O O Si Si Si O O Si Si O Si O Si O Si Si Si O O Si O Si O O O Si Si O O Si O O Si O O Si O O O O O O O O O O Si O Si Si O O Si O O O O O O O O Si O O O O O O O Hf Hf Hf Hf Hf Hf O Hf O Hf O O O O Hf O Hf O O O Hf O O Hf O O O O O O Hf Hf O O O O Hf Hf O O O O O O O O O O Hf O O O O O Hf Hf Hf Hf O Hf O Hf O O O O O Hf O O Ta O O Ba Ba O O Ta O O O O O O Ba O Ta O Ba Ta", "tags": "1001000010000011101111011111001000101000010000101111001100011000011101012112222121111112122211222211221111112121212121112122212122112222121212211111111111111111111111", "positions_angstrom": [[1.956, 10.02, 13.383], [1.394, 6.51, 7.592], [8.62, 4.161, 5.334], [10.09, 7.774, 11.223], [8.257, 10.079, 8.874], [5.277, 7.773, 5.806], [3.845, 8.242, 6.374], [9.301, 0.424, 6.773], [4.854, 8.206, 10.468], [4.896, 7.31, 9.085], [1.675, 0.043, 8.96], [8.517, 4.153, 8.462], [9.757, 8.275, 7.506], [2.667, 0.768, 7.923], [7.64, 0.831, 9.784], [5.021, 5.193, 11.16], [5.692, 1.47, 12.562], [6.628, 7.547, 6.66], [0.878, 7.639, 12.174], [2.202, 0.475, 12.08], [4.157, 1.91, 10.089], [6.654, 0.149, 12.362], [4.367, 3.67, 6.377], [4.585, 8.886, 11.943], [8.86, 1.315, 10.742], [8.559, 4.311, 12.499], [8.089, 5.386, 11.42], [9.657, 9.344, 11.317], [2.022, 5.938, 6.209], [6.277, 7.185, 8.227], [6.687, -0.044, 10.759], [3.202, 4.806, 6.243], [3.911, 0.792, 6.912], [8.727, 9.536, 7.424], [4.659, 5.782, 9.678], [3.847, 7.892, 7.978], [9.509, 0.364, 11.879], [3.892, 2.138, 5.954], [4.679, 3.568, 7.966], [0.535, 7.675, 8.312], [0.061, 2.708, 6.503], [3.737, 7.902, 12.975], [7.195, 4.681, 6.005], [7.486, 8.92, 6.592], [1.434, 8.998, 8.556], [0.747, 5.16, 5.492], [8.192, 0.305, 12.974], [3.81, 9.864, 6.131], [0.011, 7.21, 9.757], [6.698, 2.165, 9.439], [5.943, 9.253, 12.807], [2.931, 1.986, 12.355], [7.202, 4.192, 7.543], [10.064, 4.243, 6.154], [8.85, 6.818, 11.641], [3.576, 6.306, 13.479], [5.148, 2.332, 8.895], [7.341, 6.294, 5.943], [0.371, 0.977, 8.759], [4.451, 2.115, 11.681], [1.84, 0.112, 10.537], [2.702, 7.331, 5.62], [9.688, 4.899, 7.605], [8.979, 2.593, 8.579], [5.714, 4.137, 5.527], [2.043, 6.211, 13.952], [5.094, 3.621, 11.524], [8.309, 4.856, 9.882], [9.943, 1.676, 7.627], [3.746, 5.559, 12.081], [5.21, 1.019, 7.908], [3.8, 10.266, 11.811], [11.379, 0.102, 24.292], [2.4, 2.695, 18.778], [9.662, 0.051, 18.891], [2.63, 2.496, 22.276], [4.382, 3.913, 22.757], [2.63, 1.25, 23.864], [9.636, 6.495, 23.867], [2.393, 4.737, 19.298], [7.882, 3.914, 22.757], [9.298, 1.591, 20.382], [3.725, 0.536, 16.546], [9.754, 8.599, 19.571], [2.483, 0.067, 18.91], [2.493, 9.545, 17.118], [11.696, 6.341, 19.892], [9.641, 7.744, 22.284], [11.333, 1.286, 20.417], [2.632, 5.023, 22.477], [11.383, 9.159, 22.77], [2.633, 7.745, 22.284], [2.89, 1.619, 20.342], [11.389, 3.976, 20.699], [11.386, 7.791, 24.246], [4.381, 7.793, 24.24], [9.631, 1.248, 23.862], [4.379, 2.545, 24.232], [4.57, 5.872, 14.621], [9.829, 4.874, 19.78], [11.38, 2.544, 24.237], [6.13, -0.225, 22.473], [11.352, 8.979, 20.732], [9.715, 2.671, 18.793], [8.332, 2.37, 16.314], [4.836, 1.064, 20.06], [5.483, 6.767, 20.534], [4.174, 6.72, 16.618], [6.133, 5.027, 22.469], [6.124, 1.399, 15.331], [7.879, 2.544, 24.228], [4.485, 8.834, 20.656], [4.379, 9.161, 22.766], [6.195, -0.5, 19.836], [4.386, 5.35, 24.285], [8.123, 3.659, 20.615], [9.633, -0.229, 22.478], [3.687, 8.089, 18.037], [6.336, -0.18, 17.82], [8.675, 7.947, 17.638], [4.381, 0.105, 24.288], [6.174, 6.444, 16.817], [2.629, -0.227, 22.479], [6.128, 2.501, 22.274], [7.881, 9.162, 22.765], [4.205, 3.601, 20.575], [7.883, 5.351, 24.284], [3.122, 5.383, 17.469], [9.637, 2.495, 22.276], [9.634, 5.024, 22.473], [11.342, 1.285, 18.211], [6.099, 2.967, 19.941], [6.13, 1.25, 23.858], [6.134, 6.497, 23.863], [11.382, 5.349, 24.289], [11.383, 3.91, 22.762], [8.88, 6.668, 19.807], [2.633, 6.496, 23.868], [7.31, 1.26, 20.023], [7.884, 7.793, 24.237], [6.374, 7.892, 19.194], [6.132, 7.749, 22.281], [7.879, 0.104, 24.286], [2.42, 7.961, 19.882], [8.547, 4.977, 17.859], [5.677, 2.787, 17.992], [9.652, 3.523, 16.832], [6.366, 5.315, 19.505], [10.454, 8.489, 14.72], [11.017, 3.727, 13.298], [6.948, 3.83, 14.523], [6.48, 5.752, 11.598], [11.555, 8.362, 18.318], [5.404, 1.215, 16.951], [2.816, 8.155, 15.561], [11.317, -0.054, 16.68], [7.995, 9.3, 20.639], [9.681, 4.606, 15.296], [0.384, 1.068, 12.387], [3.684, 6.253, 20.076], [10.851, 6.629, 16.582], [11.159, 2.488, 16.515], [1.53, 8.275, 13.891], [11.043, 4.686, 18.159], [8.729, -0.274, 16.083], [7.48, 6.547, 18.208]]}, "run_times": ["melt and quench of 2 cells with the learned potential PET-MAD, 64 runs (166 atoms): 1,967 to 9,373 s each on 4 vCPUs (AMD EPYC, Intel Xeon).", "r²SCAN relaxation, 128 runs (166 atoms): 128 to 1,095 s each on 16 vCPUs (AMD EPYC, Intel Xeon).", "HSE06 single point, 4 runs (166 atoms): 546 to 1,048 s each on 16 vCPUs (AMD EPYC, Intel Xeon)."]}